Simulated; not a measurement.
{"formula": "Ba2BiSbO6", "space_group": "C2/m", "property": "point defect", "of": {"defect": "Ba vacancy"}, "method": {"name": "r²SCAN supercell at one k-point, searched from several starting structures in PBEsol, corrected for its size, and set against HSE06's band edges", "program": "VASP 6.6.1, with our DFT code for the band edges and the permittivity, and pydefect 0.10.1 for the correction", "known_error": "This sort of defect wasn't checked systematically, but donors' levels deeper than 0.1 eV were 0.4 eV from measured ones on average, and anion vacancies' 0.6 eV; formation energies were 0.5 eV off for Schottky and Frenkel pairs, nearly all in halides, and a like calculation of neutral oxygen vacancies was 0.8 eV off."}, "notes": ["Charges from +2 to −2 were calculated, in a supercell of 60 atoms whose images lie 10.5 Å apart. There, at one mean-value k-point, away from Γ, VASP relaxed 43 defect structures with PBEsol, and then, with r²SCAN, the best at each charge that the defect held. A relaxation stops, often at its first step in the second functional, once it is predicted to gain under 4 meV more in the first or 8 meV in the second, and that gain is counted. One that runs out of steps may have up to 50 meV left. The size correction (after Kumagai and Oba) uses a static permittivity of 28 to 32 by axis.", "In such a compound of Bi, HSE06's gap may be too wide as well as too narrow, and the levels' depths err with it. The edges' error also passes into the formation energies of charged states, and of those with a shallow or localised carrier.", "The remaining notes are on the crystal's structure and ground state.", "With spin–orbit coupling a gap in r²SCAN is usually too narrow, so it needn't be nearer the real one than the gap without."], "caution": "Some of these results are doubtful; see the notes after them.", "structure": {"cell": {"a": 10.465, "b": 6.041, "c": 6.094, "beta": 125.32}, "sites": [["Ba", "4i", 0.2489, 0, 0.7459], ["Bi", "2a", 0, 0, 0], ["Sb", "2d", 0, 0.5, 0.5], ["O", "4i", 0.2692, 0, 0.2141], ["O", "8j", 0.0294, 0.2666, 0.2999]], "relaxed_in": "r²SCAN", "starting_structure": "a measured one from the Crystallography Open Database"}, "values": {"host_band_gap_eV": 2.81, "stable_charges": [0, -2], "transition_levels": [{"charges": "0/-2", "above_valence_band_eV": 0.15, "below_conduction_band_eV": 2.66}], "formation_energy_with_fermi_level_at_valence_band_top_eV": {"0": 2.48, "-2": 2.78}, "formation_energy_with_fermi_level_in_mid_gap_eV": -0.03, "growth_for_these_energies": {"favours_the_defect": "most", "chemical_potentials_from_elements_at_0_K_eV": {"Ba": -5.44}, "in_equilibrium_with": ["O₂ gas at 1000 K and 1 bar", "solid BaSb₂O₆ from the Materials Project", "solid Bi₂O₃ from the Materials Project"]}, "opposite_growth": {"chemical_potentials_from_elements_at_0_K_eV": {"Ba": -3.26}, "in_equilibrium_with": ["elemental Bi", "solid Ba₂Bi₂O₅ from the Materials Project", "solid Ba₅Sb₂O₁₀ (structure by analogy)"], "adds_to_formation_energy_eV": 2.19}}, "ground_state": {"method": "r²SCAN", "program": "our DFT code", "energy_above_hull_meV_per_atom": 0, "magnetic_order": "none"}, "notes_on_the_results": {"notes": ["Aligned by the mean electrostatic potential, HSE06's valence-band top lies 0.41 eV below r²SCAN's, and its conduction-band bottom 0.14 eV above r²SCAN's, whose gap is 2.25 eV with the supercell's settings. These values leave out spin–orbit coupling, which narrows the ground state's gap by 0.26 eV. Unless it is said below, a deep level stays put while those edges move, so its depth changes by that edge's shift.", "The level (0/−2) takes more than one electron at once (negative U), and there the charge −1 lies 0.10 eV higher by a hydrogen-like estimate. At a charge of 0 the hole has a wide orbital made of the band's own states, so that hole's energy is counted from the valence-band top, and moves with it from r²SCAN to HSE06.", "At a charge of −2, its 11 nearest O (at first 2.74 to 3.25 Å away) move about 0.15 Å outwards. At a charge of 0, its 11 nearest O (at first 2.74 to 3.25 Å away) move by up to 0.4 Å outwards.", "At a charge of +2 and 0 at least one starting structure didn't settle, or rearranged the whole cell, and is left out. At a charge of 0 or above, the vacancy's holes can bond the anions around it in many ways. So further starting structures brought those anions together, or moved one towards the empty site. The most promising new structures, if any, were also relaxed in r²SCAN, and count where it finds them clearly lower. A still lower one isn't ruled out.", "With the Fermi level at the valence-band top, the formation energy is 4.65 eV at a charge of +2 and 6.30 eV at +1. By these runs those charges are never stable, and in a larger cell the defect may not keep them.", "O₂ is taken as no richer than at 1000 K and 1 bar, and all else is at 0 K. With the Fermi level less than 1.42 eV below the conduction-band bottom its energy is below zero, so it would form until it had pushed the Fermi level back.", "The remaining notes are on the crystal's structure and ground state.", "Without spin–orbit coupling, a wide gap in r²SCAN of an oxide of Bi is typically within about 10% of the measured edge of absorption."]}, "run_times": {"this_property": ["Our DFT code, r²SCAN single point (10 atoms, 4×4×4 k-mesh): 8 s on 4 vCPUs (AMD EPYC).", "Our DFT code, HSE06 single point with band energies (10 atoms, 4×4×4 k-mesh, bands at 3 k-points): 40 s on 16 vCPUs (AMD EPYC).", "Our DFT code, r²SCAN single point with band energies (10 atoms, 5×5×5 k-mesh, bands at 4 k-points): 10 s on 4 vCPUs (AMD EPYC).", "Our DFT code, r²SCAN DFPT Γ-point phonons, permittivity and Born charges with their ground state (10 atoms, 4×4×4 k-mesh, further k-points of its own for the field's response): 22 s on 16 vCPUs (AMD EPYC).", "pydefect, finite-size charge corrections, 29 runs: 2 to 3 s each on 4 vCPUs, summing to 66 s.", "Its runs, timed or not, include those on the perfect crystal, and any on an element, but not those behind its hull of competing phases."]}}